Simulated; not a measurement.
{"formula": "Fe4Co3", "space_group": "I4/mmm", "property": "relaxed structure and formation energy", "method": {"name": "r²SCAN", "program": "dft", "known_error": "On magnetic metals in our tests, it missed measured formation enthalpies by 0.08 eV per atom and volumes by 2% on average. Its competing phases and elements may have used any of our builds. Put on one zero, their energies agreed within 0.13 meV per atom in nine of ten, but about one magnetic run in fifty ended in another state."}, "notes": ["A learned potential took the relaxation's first steps, and DFT finished it. No distortion of lower symmetry was looked for, except any that an order of spins or orbitals brings, so the crystal may be unstable against one.", "The hull is built from a list of measured and predicted phases of these elements, in the same method. Most of those were relaxed by a learned potential and then loosely by DFT, which in a few left the potential's cell as it was.", "In our tests the cohesive energies of 22 transition metals missed by 0.4 eV per atom on average, and a compound carries its elements' errors in proportion.", "The states at the Fermi level are averaged over about 0.1 eV.", "A label such as Fe1 counts that element's sites, in the structure's order.", "The formation energy is relative to ferromagnetic bcc Fe and ferromagnetic fcc Co (lower in r²SCAN than its usual form).", "Our list of phases has no other structure of this formula, so none was compared.", "r²SCAN puts the magnetic metals Cr, Fe and Co too low in energy beside many of their compounds, so one that has been made can seem unstable, most of all where that element is among its competing phases. In our tests, the formation energies of CoSb, Co₂P, Zr₂Co, HfCo₂, FeGe, FeSi and Cr₃Si lay about 0.1 to 0.2 eV per atom above measured ones, but those of Pt's alloys with Cr or Fe (CrPt₃, FePt, FePt₃ and Fe₃Pt) lay about as far below.", "r²SCAN can give a metal moments that are too large, or that the real one lacks, and can choose the wrong order."], "values": {"formation_energy_eV_per_atom": -0.195, "energy_above_hull_meV_per_atom": 7, "cohesive_energy_eV_per_atom": 4.89, "band_gap_eV": 0.0, "states_at_fermi_level_per_eV_per_atom": 0.36, "unenhanced_sommerfeld_coefficient_mJ_per_K2_per_mol_of_atoms": 0.86, "density_g_per_cm3": 8.27, "volume_Å3_per_atom": 11.47, "magnetic_order": "ferromagnetic", "kind_of_order_is_decided_in_this_method": true, "net_moment_μB_per_formula_unit": 17.07, "dimensions_of_bonding": 3, "is_polar": false, "nearest_neighbours_Å": {"Fe–Co": 2.45}, "neighbours": {"Fe1": "5 Co (4 at 2.45 and 1 at 2.91 Å) and 9 Fe (4 at 2.50 and 5 at 2.83 Å)", "Fe2": "8 Co (4 at 2.45 and 4 at 2.46 Å) and 6 Fe (5 at 2.83 and 1 at 2.84 Å)", "Co1": "8 Fe at 2.46 Å and 6 Co (4 at 2.83 and 2 at 2.84 Å)", "Co2": "9 Fe (8 at 2.45 and 1 at 2.91 Å) and 5 Co (4 at 2.83 and 1 at 2.84 Å)"}, "lowest_mixture_of_other_formulas": [{"formula": "Fe9Co7", "space_group": "Pm-3m", "share_of_atoms": 0.857, "formation_energy_eV_per_atom": -0.205, "structure_is_from": "the Materials Project"}, {"formula": "Fe5Co3", "space_group": "Im-3m", "share_of_atoms": 0.143, "formation_energy_eV_per_atom": -0.182, "structure_is_from": "the Materials Project"}], "energy_above_that_mixture_meV_per_atom": 7}, "structure": {"cell": {"a": 2.835, "c": 19.99}, "sites": [["Fe", "4e", 0, 0, 0.2874], ["Fe", "4e", 0, 0, 0.4289], ["Co", "2a", 0, 0, 0], ["Co", "4e", 0, 0, 0.142]], "relaxed_in": "r²SCAN", "before_relaxation": {"source": "a calculated one from the Alexandria database", "space_group": "I4/mmm", "cell": {"a": 2.841, "c": 19.991}, "sites": [["Fe", "4e", 0, 0, 0.2865], ["Fe", "4e", 0, 0, 0.4288], ["Co", "2a", 0, 0, 0], ["Co", "4e", 0, 0, 0.1422]]}}, "notes_on_the_results": {"notes": ["The relaxed crystal is itself among the listed phases, one from Alexandria."]}, "run_times": {"relaxation_and_ground_state": ["The learned potential PET-OMat, first guess at the structure, which DFT may not use (7 atoms): 7 s on 4 vCPUs (Intel Xeon).", "r²SCAN single point, 24 runs: from 7 s (7 atoms, 675 k-points, light settings) to 35 s (7 atoms, 1,152 k-points, spin-polarised) on 4 vCPUs (AMD EPYC), summing to 8.2 min.", "r²SCAN single point, 19 runs (spin-polarised): from 9 s (14 atoms, 288 k-points, light settings) to 19 s (28 atoms, 144 k-points, light settings) on 16 vCPUs, summing to 3.9 min.", "r²SCAN relaxation, 6 runs (spin-polarised): from 11 s (7 atoms, 484 k-points, 5 steps) to 33 s (14 atoms, 315 k-points, 7 steps) on 16 vCPUs (AMD EPYC), summing to 1.7 min.", "r²SCAN single point with band energies (7 atoms, 1,152 k-points, bands at 245 k-points, spin-polarised): 16 s on 16 vCPUs (AMD EPYC).", "Together these used 2.1 vCPU-hours."]}}